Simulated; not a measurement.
{"formula": "Cs2BaZnF6", "space_group": "Fm-3m", "property": "refractive index and optical absorption", "method": {"name": "r²SCAN by independent particles, moved to HSE06's gap, without excitons, local fields, phonons or spin–orbit coupling", "program": "dft", "known_error": "In our tests on 54 crystals with direct gaps over 1.2 eV, it missed the refractive index measured below the gap by 3% on average, while Abbe numbers were about a quarter too high, and absorption near the edge was often only half the measured."}, "notes": ["The onsets rest on HSE06's gap, which is too narrow in such halides, and leave out excitons, which lower a real edge and so take back part of that error. In our tests on five, that gap lay from 1.5 eV under the measured edge of absorption to 0.3 above it.", "Coordinates of k are in the reciprocal axes of the conventional cell.", "The remaining notes are on the crystal's structure and ground state.", "The gap of a halide in r²SCAN is typically 25 to 35% too narrow, by our tests."], "values": {"refractive_index_at_long_wavelengths": 1.53, "electronic_permittivity": 2.33, "refractive_index_at_589_nm": 1.53, "abbe_number": 88, "onset_of_direct_absorption_at_1_per_μm_eV": 8.88, "onset_above_band_gap_eV": 1.41, "onset_of_direct_absorption_at_10_per_μm_eV": 9.3, "direct_absorption_at_589_nm_per_μm": 0, "efficiency_of_an_ideal_solar_cell_0.5_μm_thick_by_direct_absorption_percent": 0.0}, "structure": {"cell": {"a": 9.175}, "sites": [["Cs", "8c", 0.25, 0.25, 0.25], ["Ba", "4a", 0, 0, 0], ["Zn", "4b", 0.5, 0.5, 0.5], ["F", "24e", 0.2768, 0, 0]], "relaxed_in": "r²SCAN", "starting_structure": "a calculated one from the Alexandria database"}, "ground_state": {"method": "r²SCAN", "program": "dft", "energy_above_hull_meV_per_atom": 38, "magnetic_order": "none"}, "notes_on_the_results": {"notes": ["Every transition is moved up by 1.60 eV, which makes the least direct gap 8.11 eV, as in HSE06. The band gap in HSE06 is 7.47 eV, and without phonons nothing is absorbed between the two.", "The transition across r²SCAN's least direct gap, at a point near k = (0.1, 0, 0), is weak: its Kane energy 2|p|²/m is 0.05 eV, as a mean over polarisations. The first transition at that point whose mean Kane energy is 1 eV or more lies 0.91 eV higher.", "Direct absorption that is under 1 per μm, but can still matter in a thick piece, begins at the least direct gap of 8.11 eV.", "Up to 15 eV, the mean ε₂, smoothed by 0.1 eV, has peaks of 3.4 at 10.6 eV, 2.1 at 11.9 eV and 1.7 at 13.5 eV."]}, "run_times": {"this_property": ["HSE06 single point with band energies (10 atoms, 3×3×3 k-mesh, bands at 5 k-points): 15 s on 16 vCPUs (Intel Xeon).", "r²SCAN single point with independent-particle optics (10 atoms, 5×5×5 k-mesh, 90 bands, k·p interpolation between the k-points): 64 s on 4 vCPUs (Intel Xeon).", "r²SCAN single point with independent-particle optics (10 atoms, 5×5×5 k-mesh, 1 k-point for the optics, 33 empty bands): 15 s on 4 vCPUs (Intel Xeon).", "Together these used 9.3 vCPU-minutes."]}}